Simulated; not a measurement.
{"formula": "Cs3OsN3", "space_group": "P6_3/m", "property": "effective masses", "method": {"name": "r²SCAN+rVV10 without spin–orbit coupling or phonons, as the bare bands' conductivity masses, averaged over each edge's carriers at 300 K", "program": "The DFT code and BoltzTraP2 26.3.1"}, "notes": ["A carrier's mass is the harmonic mean over directions.", "The distance to the next band is the least at one k-point, among the states within 0.1 eV of the edge.", "A density-of-states mass gives the effective density of states at 300 K, and can lie under the conductivity mass where a band isn't parabolic.", "Spin–orbit coupling on its heavy atoms can change the masses markedly.", "The remaining notes are on the crystal's structure and ground state.", "The gap in r²SCAN+rVV10 is typically 20 to 30% too narrow, by our tests."], "caution": "Some of these results are doubtful; see the notes after them.", "values": {"electron_mass_mₑ": 4.3, "electron_masses_by_direction_mₑ": {"in the ab plane": 5.3, "along c": 3.2}, "electron_density_of_states_mass_mₑ": 3.7, "effective_density_of_conduction_states_at_300_K_per_cm3": 1.8e+20, "conduction_bottom_at": "Γ", "distance_to_the_next_conduction_band_eV": 0.46, "hole_mass_mₑ": 4.8, "hole_masses_by_direction_mₑ": {"in the ab plane": 4.1, "along c": 7.2}, "hole_density_of_states_mass_mₑ": 4.1, "effective_density_of_valence_states_at_300_K_per_cm3": 2.1e+20, "valence_top_at": "Γ", "distance_to_the_next_valence_band_eV": 0.04}, "structure": {"cell": {"a": 8.728, "c": 6.183}, "sites": [["Cs", "6h", 0.37, 0.1089, 0.25], ["Os", "2c", "1/3", "2/3", 0.25], ["N", "6h", 0.1461, 0.6924, 0.25]], "relaxed_in": "r²SCAN+rVV10", "starting_structure": "a calculated one, made by putting other elements into a structure from the Materials Project or the Crystallography Open Database and relaxing it with the learned potential PET-OMat"}, "ground_state": {"method": "r²SCAN+rVV10", "program": "dft", "energy_above_hull_meV_per_atom": 0, "magnetic_order": "none"}, "notes_on_the_results": {"on_the_method": {"known_error": "We have no test on bands as narrow as its electrons' and holes', whose masses depend strongly on the functional, and whose real carriers often hop as small polarons."}}, "run_times": {"this_property": ["r²SCAN+rVV10 single point with band energies (14 atoms, 36 k-points, bands at 20 k-points): 20 s on 4 vCPUs (Intel Xeon).", "r²SCAN+rVV10 single point with band energies, 3 runs (14 atoms, 36 k-points): from 24 s (bands at 320 k-points) to 29 s (bands at 101 k-points) on 16 vCPUs (Intel Xeon), summing to 80 s.", "BoltzTraP2, band interpolation and Boltzmann transport (14 atoms, 9 bands, 97 irreducible k-points): 4 s on 4 vCPUs (Intel Xeon).", "Together these used 23 vCPU-minutes."]}}